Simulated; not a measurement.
{"formula": "Ni2ZnGe", "space_group": "Fm-3m", "property": "Bader charges", "method": {"name": "r²SCAN, with Bader's analysis of the density", "program": "our DFT code", "known_error": "In our tests on over 100 crystals, our DFT code's and VASP's mean charges of an element differed by 0.01 e in the median, and by about 0.3 e at most, in perchlorates, where our DFT code's match a calculation with all the electrons."}, "notes": ["A Bader charge is not an oxidation state: in a salt it's usually smaller, and in an alloy it also counts how the atoms share the space.", "Our own script averages the atoms' charges, and gives any maximum of the density on a bond between two like atoms of a non-metal or metalloid to those atoms.", "Electrons between the atoms, as in an electride, count as an atom's unless the density has a maximum there."], "structure": {"cell": {"a": 5.736}, "sites": [["Ni", "8c", 0.25, 0.25, 0.25], ["Zn", "4a", 0, 0, 0], ["Ge", "4b", 0.5, 0.5, 0.5]], "relaxed_in": "r²SCAN", "starting_structure": "a calculated one from the Materials Project"}, "values": {"mean_charges_e": {"Ni": -0.19, "Zn": 0.38, "Ge": -0.01}, "mean_basin_volumes_Å3": {"Ni": 11.4, "Zn": 10.5, "Ge": 13.8}}, "ground_state": {"method": "r²SCAN", "program": "our DFT code", "energy_above_hull_meV_per_atom": 49, "magnetic_order": "none"}, "run_times": {"this_property": ["Our DFT code, r²SCAN single point with Bader charges (4 atoms, 16×16×16 k-mesh): 9 s on 4 vCPUs (AMD EPYC)."]}}